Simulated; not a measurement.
{"formula": "MgCdSi2P4", "space_group": "I-4", "property": "lattice thermal conductivity", "of": {"temperature_K": 300}, "method": {"name": "the phonons' Boltzmann equation with three-phonon, four-phonon and isotope scattering, and wave-like tunnelling between branches, on forces from r²SCAN", "program": "The DFT code, phono3py 4.13 and FourPhonon 1.3, with our own scripts for the force constants", "known_error": "In our test of r²SCAN near 300 K on 44 crystals that are bonded in three dimensions, it lay typically 13% above single crystals' measured values and 50% above polycrystals', and one in ten was off by a factor of 2."}, "notes": ["Mg and Cd are ordered here on sites with like surroundings, over which a real sample may mix them at random. The conductivity is the ordered model's. Scattering by disorder is left out, so the disordered alloy's may be several times lower, above all where it mixes unlike masses.", "The conductivity is a mean over directions, for the perfect lattice as it is at 0 K, whether or not that survives to this temperature.", "The force constants were fitted to the forces in 178 randomly displaced supercells, with Born charges found by perturbation theory with r²SCAN.", "The strongest bonds set the cubic forces' share, which says little of a loosely held atom.", "The carriers' medians are weighted by the heat that each mode carries, and that of the free path needn't be the product of the other two. These medians follow whichever modes still carry the heat, so more scattering can raise them.", "Branches are counted from the lowest at each wavevector.", "The phonons' mesh has 1,210 wavevectors, and a listed mode's share of the heat is that of all its equivalent wavevectors together. The modes nearest Γ also stand for the longer waves that the mesh misses, so their shares, and those of the lowest frequencies, depend on the mesh.", "Tunnelling between branches is in the conductivity, and is left out of the shares of the heat and of the medians.", "The grains' walls are taken to scatter every phonon. The values by axis within one grain have the bulk crystal's tunnelling.", "Wavevectors q are in the reciprocal axes of the conventional cell.", "The remaining notes are on the crystal's structure and ground state.", "The gap in r²SCAN is typically 20 to 30% too narrow, by our tests."], "values": {"conductivity_W_per_m_K": 13, "conductivity_by_axis_W_per_m_K": {"a": 14, "b": 14, "c": 13}, "isotopically_pure_conductivity_W_per_m_K": 14, "conductivity_in_100_nm_grains_W_per_m_K": 5.1, "conductivity_by_axis_within_one_100_nm_grain_W_per_m_K": {"a": 5.4, "b": 5.4, "c": 4.5}, "frequency_below_which_heat_is_carried_in_100_nm_grains_cm-1": {"50%": 102, "90%": 234}, "percent_of_heat_by_the_lowest_three_branches_in_100_nm_grains": 48, "lattice_thermal_diffusivity_mm2_per_s": 8.1, "isochoric_heat_capacity_MJ_per_m3_K": 1.66, "heat_carriers": {"median_free_path_nm": 270, "median_speed_km_per_s": 3.1, "median_lifetime_ps": 76, "percent_of_heat_capacity_that_carries_half_the_heat": 0.38}, "frequency_below_which_heat_is_carried_cm-1": {"50%": 41, "90%": 157}, "percent_of_heat_by_frequency_cm-1": {"0 to 25": 19, "25 to 50": 42, "50 to 75": 17, "75 to 100": 1, "100 to 125": 6, "125 to 150": 4, "150 to 175": 3, "175 to 200": 2, "200 to 225": 2, "over 225": 4}, "percent_of_heat_by_branch": {"1": 33, "2": 31, "3": 15, "4": 3, "5": 4, "6": 4, "7 to 24": 10}, "modes_that_carry_the_most_heat": [{"branch": 2, "at": "q = (1/11, 0, 0)", "equivalent_wavevectors": 4, "frequency_cm-1": 22, "speed_km_per_s": 4.0, "lifetime_ps": 400, "percent_of_heat": 6.5}, {"branch": 3, "at": "q = (1/11, 0, 0)", "equivalent_wavevectors": 4, "frequency_cm-1": 33, "speed_km_per_s": 6.0, "lifetime_ps": 140, "percent_of_heat": 5.0}, {"branch": 1, "at": "q = (1/11, 0, 0)", "equivalent_wavevectors": 4, "frequency_cm-1": 19, "speed_km_per_s": 3.6, "lifetime_ps": 350, "percent_of_heat": 4.6}, {"branch": 1, "at": "q = (1/11, 0, 1/5)", "equivalent_wavevectors": 8, "frequency_cm-1": 22, "speed_km_per_s": 2.6, "lifetime_ps": 290, "percent_of_heat": 4.1}, {"branch": 2, "at": "q = (1/11, 0, 1/5)", "equivalent_wavevectors": 8, "frequency_cm-1": 34, "speed_km_per_s": 3.7, "lifetime_ps": 140, "percent_of_heat": 3.9}, {"branch": 1, "at": "q = (1/11, 1/11, 0)", "equivalent_wavevectors": 4, "frequency_cm-1": 24, "speed_km_per_s": 3.1, "lifetime_ps": 390, "percent_of_heat": 3.4}, {"branch": 2, "at": "q = (1/11, 1/11, 1/5)", "equivalent_wavevectors": 8, "frequency_cm-1": 34, "speed_km_per_s": 3.1, "lifetime_ps": 180, "percent_of_heat": 3.1}, {"branch": 2, "at": "q = (1/11, 1/11, 0)", "equivalent_wavevectors": 4, "frequency_cm-1": 32, "speed_km_per_s": 3.9, "lifetime_ps": 200, "percent_of_heat": 2.9}], "heat_capacity_weighted_anharmonic_linewidth_percent_of_frequency": 0.74, "cubic_forces_at_classical_thermal_displacements_percent_of_harmonic": 16, "four_phonon_percent_of_heat_carrying_phonons_scattering": 8, "tunnelling_percent_of_conductivity": 1}, "structure": {"cell": {"a": 5.702, "c": 10.355}, "sites": [["Mg", "2a", 0, 0, 0], ["Cd", "2c", 0, 0.5, 0.25], ["Si", "2b", 0, 0, 0.5], ["Si", "2d", 0, 0.5, 0.75], ["P", "8g", 0.2056, 0.253, 0.6231]], "relaxed_in": "r²SCAN", "starting_structure": "a calculated one from the Open Quantum Materials Database"}, "ground_state": {"method": "r²SCAN", "program": "dft", "energy_above_hull_meV_per_atom": 0, "magnetic_order": "none"}, "notes_on_the_results": {"notes": ["The conductivity would be 8% higher without four-phonon scattering, and 1% lower in the relaxation-time approximation.", "Our own correction for the longest sound waves, which phono3py's mesh samples poorly, gives 18% of the conductivity.", "By the fitted force constants, the lowest optical mode at Γ is 92 cm⁻¹, moving the atoms mostly perpendicular to c, with 44% of its kinetic energy on Cd, 32% on P and 15% on Mg; and the lowest mode of the waves that double the cell, at q = (1/2, 0, 1/2), is 64 cm⁻¹, moving the atoms mostly along c, with 79% of its kinetic energy on Cd and 16% on P.", "A separate calculation of its harmonic spectrum, by frozen waves, found no imaginary mode at its own wavevectors."]}, "run_times": {"this_property": ["Drawing of randomly displaced supercells: 2 s on 4 vCPUs (AMD EPYC).", "r²SCAN single point, 66 runs: from 7 s (24 atoms, 32 k-points) to 19 s (40 atoms, 9 k-points) on 16 vCPUs, summing to 11 min.", "r²SCAN single point, 116 runs: from 10 s (24 atoms, 12 k-points) to 30 s (40 atoms, 2×2×2 k-mesh) on 4 vCPUs (AMD EPYC), summing to 35 min.", "r²SCAN DFPT permittivity and Born charges with their ground state (8 atoms, 5×5×5 k-mesh, further k-points of its own for the field's response): 16 s on 16 vCPUs (AMD EPYC).", "phono3py and FourPhonon, phonon Boltzmann transport with three-phonon scattering and randomly sampled four-phonon processes, after a fit of force constants to given forces (8 atoms, 1,210 three-phonon q-points): 2.0 min on 16 vCPUs (AMD EPYC).", "Together these used 6.0 vCPU-hours."]}}